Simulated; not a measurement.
{"formula": "Rb3GaCl6", "space_group": "Cmc2_1", "property": "relaxed structure and formation energy", "method": {"name": "r²SCAN+rVV10", "program": "dft"}, "notes": ["The hull is built from a list of measured and predicted phases of these elements, in the same method. Most of those were relaxed by a learned potential and then loosely by DFT, which in a few left the potential's cell as it was.", "A label such as Rb1 counts that element's sites, in the structure's order.", "The formation energy is relative to bcc Rb, α-Ga and Cl₂ molecules.", "The gap of a halide in r²SCAN+rVV10 is typically 25 to 35% too narrow, by our tests."], "caution": "Some of these results are doubtful; see the notes after them.", "structure": {"cell": {"a": 13.723, "b": 12.418, "c": 7.512}, "sites": [["Rb", "4a", 0, -0.0033, 0], ["Rb", "8b", 0.1871, 0.3805, 0.1019], ["Ga", "4a", 0, 0.2913, 0.6832], ["Cl", "4a", 0, 0.284, 0.3957], ["Cl", "4a", 0, 0.455, 0.7894], ["Cl", "8b", 0.1216, 0.2014, 0.7964], ["Cl", "8b", 0.1855, 0.086, 0.2425]], "relaxed_in": "r²SCAN+rVV10", "before_relaxation": {"source": "a calculated one from the Alexandria database", "space_group": "Cmc2_1", "cell": {"a": 13.187, "b": 15.917, "c": 7.918}, "sites": [["Rb", "4a", 0, 0.072, 0], ["Rb", "8b", 0.2046, 0.3999, 0.0795], ["Ga", "4a", 0, 0.3129, 0.6706], ["Cl", "4a", 0, 0.316, 0.3937], ["Cl", "4a", 0, 0.4417, 0.7778], ["Cl", "8b", 0.134, 0.2467, 0.774], ["Cl", "8b", 0.1678, 0.03, 0.282]]}}, "values": {"formation_energy_eV_per_atom": -1.923, "energy_above_hull_meV_per_atom": 73, "cohesive_energy_eV_per_atom": 3.26, "band_gap_eV": 3.94, "gap_is_direct": false, "least_direct_gap_eV": 3.95, "density_g_per_cm3": 2.8, "volume_Å3_per_atom": 32.0, "magnetic_order": "none", "dimensions_of_bonding": 3, "is_polar": true, "nearest_neighbours_Å": {"Ga–Cl": 2.16, "Rb–Cl": 3.17}, "neighbours": {"Rb1": "9 Cl at 3.32 to 3.71 Å", "Rb2": "8 Cl at 3.17 to 3.81 Å", "Ga": "4 Cl (1 at 2.16 and 3 at 2.18 Å) [GaCl₄ tetrahedron, angles 100 to 114°]", "Cl1": "1 Ga at 2.16 Å and 3 Rb (1 at 3.57 and 2 at 3.59 Å)", "Cl2": "1 Ga at 2.18 Å and 4 Rb (2 at 3.57 and 2 at 3.60 Å)", "Cl3": "1 Ga at 2.18 Å and 4 Rb at 3.17 to 3.71 Å", "Cl4": "5 Rb (4 at 3.24 to 3.36 and 1 at 3.81 Å)"}, "shortest_distances_of_other_pairs_Å": {"Rb–Rb": 3.76, "Rb–Ga": 3.83}, "lowest_mixture_of_other_formulas": [{"formula": "RbGaCl4", "space_group": "Pnma", "share_of_atoms": 0.6, "formation_energy_eV_per_atom": -1.806, "structure_is_from": "the Materials Project"}, {"formula": "RbCl", "space_group": "Pm-3m", "share_of_atoms": 0.4, "formation_energy_eV_per_atom": -2.282, "structure_is_from": "the Materials Project"}], "energy_above_that_mixture_meV_per_atom": 73}, "notes_on_the_results": {"notes": ["DFT reaches this structure both by itself and after a learned potential has taken the relaxation's first steps. No distortion of lower symmetry was looked for, except any that an order of spins or orbitals brings, so the crystal may be unstable against one.", "The crystal's relaxation moved far from the starting structure.", "The RbCl in the mixture lies 5 meV per atom below its usual form, which is in space group Fm-3m (COD 9009736).", "Another structure of this formula, one from the Materials Project in space group Fm-3m, lies 2 meV per atom below the crystal, which counts as a tie, and its volume is about 3% smaller.", "No moments survive from a start with parallel spins.", "The band gap is indirect, from the zone-boundary point k = (1, 0, 0) to Γ. The least direct gap lies at Γ. Here k is in the reciprocal axes of the conventional cell."], "on_the_method": {"known_error": "On compounds with a large volume per atom in our tests, it missed measured formation enthalpies by 0.06 eV per atom and volumes by 1.7% on average. Its competing phases and elements may have used any of our builds. Put on one zero, their energies agreed within 0.13 meV per atom in nine of ten, but about one magnetic run in fifty ended in another state."}}, "run_times": {"relaxation_and_ground_state": ["The learned potential PET-MAD, first guess at the structure, which DFT may not use (20 atoms): 17 s on 4 vCPUs (AMD EPYC).", "r²SCAN+rVV10 single point, 3 runs (20 atoms): from 14 s (75 k-points) to 21 s (16 k-points, spin-polarised) on 16 vCPUs (Intel Xeon), summing to 53 s.", "r²SCAN+rVV10 relaxation, 4 runs (20 atoms): from 10 s (16 k-points, 2 steps) to 38 s (3×3×3 k-mesh, 13 steps) on 16 vCPUs (Intel Xeon), summing to 84 s.", "r²SCAN+rVV10 single point with band energies, 2 runs (20 atoms, 3×3×3 k-mesh): 17 s (bands at 16 k-points) and 30 s (bands at 47 k-points) on 16 vCPUs (Intel Xeon).", "Together these used 50 vCPU-minutes."]}}